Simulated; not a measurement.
{"formula": "Sr6AuN", "space_group": "C2/m", "property": "relaxed structure and formation energy", "method": {"name": "r²SCAN+rVV10", "program": "dft", "known_error": "On layered crystals in our tests, it missed measured formation enthalpies by 0.08 eV per atom and volumes by 1.9% on average. Its competing phases and elements may have used any of our builds. Put on one zero, their energies agreed within 0.13 meV per atom in nine of ten, but about one magnetic run in fifty ended in another state."}, "notes": ["A learned potential took the relaxation's first steps, and DFT finished it. No distortion of lower symmetry was looked for, except any that an order of spins or orbitals brings, so the crystal may be unstable against one.", "The values with spin–orbit coupling rest on a further run, with no atom moved and the spins started along c. All the others leave it out.", "The hull is built from a list of measured and predicted phases of these elements, in the same method. Most of those were relaxed by a learned potential and then loosely by DFT, which in a few left the potential's cell as it was.", "In our tests the cohesive energies of 22 transition metals missed by 0.4 eV per atom on average, and a compound carries its elements' errors in proportion.", "The states at the Fermi level are averaged over about 0.1 eV.", "A label such as Sr1 counts that element's sites, in the structure's order.", "The formation energy is relative to fcc Sr (ferromagnetic in r²SCAN+rVV10, unlike the real metal; the moments lower that metal by about 8 meV per Sr atom), fcc Au and N₂ molecules.", "Our list of phases has no other structure of this formula, so none was compared."], "caution": "Some of these results are doubtful; see the notes after them.", "structure": {"cell": {"a": 7.333, "b": 12.471, "c": 7.11, "beta": 106.8}, "sites": [["Sr", "4i", 0.2569, 0, 0.7091], ["Sr", "8j", 0.2016, 0.3504, 0.7348], ["Au", "2a", 0, 0, 0], ["N", "2d", 0, 0.5, 0.5]], "relaxed_in": "r²SCAN+rVV10", "before_relaxation": {"source": "a calculated one from the Alexandria database", "space_group": "C2/m", "cell": {"a": 7.375, "b": 12.579, "c": 7.19, "beta": 106.37}, "sites": [["Sr", "4i", 0.2574, 0, 0.7106], ["Sr", "8j", 0.2026, 0.3502, 0.7329], ["Au", "2a", 0, 0, 0], ["N", "2d", 0, 0.5, 0.5]]}}, "values": {"formation_energy_eV_per_atom": -0.424, "energy_above_hull_meV_per_atom": 60, "cohesive_energy_eV_per_atom": 2.96, "band_gap_eV": 0.0, "states_at_fermi_level_per_eV_per_atom": 0.64, "unenhanced_sommerfeld_coefficient_mJ_per_K2_per_mol_of_atoms": 1.51, "density_g_per_cm3": 3.93, "volume_Å3_per_atom": 38.9, "magnetic_order": "ferromagnetic", "kind_of_order_is_decided_in_this_method": false, "net_moment_μB_per_formula_unit": 0.4, "formation_energy_with_spin_orbit_eV_per_atom": -0.424, "band_gap_with_spin_orbit_eV": 0.0, "states_at_fermi_level_with_spin_orbit_per_eV_per_atom": 0.64, "dimensions_of_bonding": 2, "is_polar": false, "nearest_neighbours_Å": {"Sr–N": 2.63, "Sr–Au": 3.07}, "neighbours": {"Sr1": "1 N at 2.63 Å and 1 Au at 3.17 Å (N–Sr–Au 174°)", "Sr2": "1 N at 2.65 Å and 1 Au at 3.07 Å (N–Sr–Au 97°)", "Au": "6 Sr (4 at 3.07 and 2 at 3.17 Å) [octahedron, angles 75 to 105°]", "N": "6 Sr (2 at 2.63 and 4 at 2.65 Å) [NSr₆ octahedron]"}, "shortest_distances_of_other_pairs_Å": {"Sr–Sr": 3.72}, "lowest_mixture_of_other_formulas": [{"formula": "Sr5Au2", "space_group": "C2/c", "share_of_atoms": 0.438, "formation_energy_eV_per_atom": -0.485, "structure_is_by_analogy": true}, {"formula": "Sr2N", "space_group": "R-3m", "share_of_atoms": 0.375, "formation_energy_eV_per_atom": -0.724, "structure_is_from": "the Materials Project"}, {"formula": "Sr", "share_of_atoms": 0.188}], "energy_above_that_mixture_meV_per_atom": 60}, "notes_on_the_results": {"notes": ["The strongest bonds, judged by their lengths, form layers, and the shortest contact between those is Sr–Sr at 4.39 Å.", "The magnetic order is undecided, since no order with opposed spins was tried. DFT often gives a metal weak moments that the real one lacks, so this one's may not be real.", "The Sr–Sr contact of 4.39 Å isn't counted as a bond, but is at most 5% longer than the bonds in Sr metal, so the crystal's bonding may well be three-dimensional after all."]}, "run_times": {"relaxation_and_ground_state": ["The learned potential PET-MAD, first guess at the structure, which DFT may not use (8 atoms): 13 s on 4 vCPUs (AMD EPYC).", "r²SCAN+rVV10 single point, 2 runs (8 atoms): 13 s (5×5×5 k-mesh, light settings) and 26 s (30 k-points, spin-polarised) on 4 vCPUs (AMD EPYC).", "r²SCAN+rVV10 single point, 2 runs (8 atoms, 5×5×5 k-mesh, spin-polarised, light settings): 16 s each on 16 vCPUs (AMD EPYC).", "r²SCAN+rVV10 relaxation, 4 runs (8 atoms): from 15 s (150 k-points, 6 steps) to 61 s (288 k-points, spin-polarised, 4 steps) on 16 vCPUs (AMD EPYC), summing to 2.5 min.", "r²SCAN+rVV10 single point with band energies (8 atoms, 288 k-points, bands at 260 k-points, spin-polarised): 40 s on 16 vCPUs (AMD EPYC).", "r²SCAN+rVV10 single point with density of states (8 atoms, 4×4×4 k-mesh, 8×8×8 k-mesh for the density of states, spin-polarised): 27 s on 16 vCPUs (AMD EPYC).", "r²SCAN+rVV10+SOC single point with density of states (8 atoms, 4×4×4 k-mesh, 8×8×8 k-mesh for the density of states): 66 s on 16 vCPUs (AMD EPYC).", "Together these used 87 vCPU-minutes."]}}